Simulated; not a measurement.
{"formula": "RbPbYO3", "space_group": "P2_1/m", "property": "Bader charges", "method": {"name": "r²SCAN+rVV10, with Bader's analysis of the density", "program": "our DFT code", "known_error": "In our tests on over 100 crystals, our DFT code's and VASP's mean charges of an element differed by 0.01 e in the median, and by about 0.3 e at most, in perchlorates, where our DFT code's match a calculation with all the electrons."}, "notes": ["Sites are numbered by element in the order of the structure's list, and are given only where an element's atoms differ by 0.05 e or more.", "A Bader charge is not an oxidation state: in a salt it's usually smaller, and in an alloy it also counts how the atoms share the space.", "Our own script averages the atoms' charges, and gives any maximum of the density on a bond between two like atoms of a non-metal or metalloid to those atoms.", "The values leave out spin–orbit coupling.", "The remaining notes are on the crystal's structure and ground state.", "The gap in r²SCAN+rVV10 is typically 20 to 30% too narrow, by our tests.", "With spin–orbit coupling a gap in r²SCAN+rVV10 is usually too narrow, so it needn't be nearer the real one than the gap without."], "values": {"mean_charges_e": {"Rb": 0.82, "Pb": 1.18, "Y": 2.18, "O": -1.39}, "charges_of_unlike_sites_e": {"O1": -1.33, "O2": -1.37, "O3": -1.48}, "mean_basin_volumes_Å3": {"Rb": 24.2, "Pb": 24.2, "Y": 12.7, "O": 15.9}}, "structure": {"cell": {"a": 7.021, "b": 3.496, "c": 8.876, "beta": 92.68}, "sites": [["Rb", "2e", 0.0953, 0.25, 0.177], ["Pb", "2e", 0.7398, 0.25, 0.469], ["Y", "2e", 0.419, 0.25, 0.8444], ["O", "2e", 0.1608, 0.25, 0.6776], ["O", "2e", 0.4885, 0.25, 0.3061], ["O", "2e", 0.6769, 0.25, 0.0101]], "relaxed_in": "r²SCAN+rVV10", "starting_structure": "a calculated one from the Alexandria database"}, "ground_state": {"method": "r²SCAN+rVV10", "program": "our DFT code", "energy_above_hull_meV_per_atom": 40, "magnetic_order": "none"}, "run_times": {"this_property": ["Our DFT code, r²SCAN+rVV10 single point with Bader charges (12 atoms, 168 k-points): 15 s on 16 vCPUs (Intel Xeon)."]}}